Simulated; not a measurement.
{"formula": "LiCu2BP2O8(OH)2", "space_group": "C2/c", "property": "Bader charges", "method": {"name": "r²SCAN+U (U = 3 eV on Cu), with Bader's analysis of the density", "program": "our DFT code", "known_error": "In our tests on over 100 crystals, our DFT code's and VASP's mean charges of an element differed by 0.01 e in the median, and by about 0.3 e at most, in perchlorates, where our DFT code's match a calculation with all the electrons."}, "notes": ["Sites are numbered by element in the order of the structure's list, and are given only where an element's atoms differ by 0.05 e or more.", "A Bader charge is not an oxidation state: in a salt it's usually smaller, and in an alloy it also counts how the atoms share the space.", "Our own script averages the atoms' charges, and gives any maximum of the density on a bond between two like atoms of a non-metal or metalloid to those atoms.", "The remaining notes are on the crystal's structure and ground state.", "A real form can lie above another if it is made at high pressure or temperature. DFT can also misrank two forms, as r²SCAN puts rutile above anatase, and hcp Co above bcc.", "In our tests on ten oxides and oxychlorides of divalent Cu, the gap in r²SCAN with a U missed measured ones by 0.4 eV on average, and was from 1.0 too narrow to 0.4 too wide.", "r²SCAN+U can choose the wrong magnetic order, or give one to a crystal that really has none."], "caution": "The crystal's structure or ground state is in some doubt; see the notes after the results.", "values": {"mean_charges_e": {"Li": 0.91, "Cu": 1.32, "H": 0.63, "B": 2.45, "P": 3.87, "O": -1.5}, "charges_of_unlike_sites_e": {"O1": -1.61, "O2": -1.36, "O3": -1.51, "O4": -1.52, "O5": -1.51}, "mean_basin_volumes_Å3": {"Li": 3.1, "Cu": 9.6, "H": 2.2, "B": 1.1, "P": 2.8, "O": 14.0}}, "structure": {"cell": {"a": 15.137, "b": 4.761, "c": 9.645, "beta": 91.12}, "sites": [["Li", "4c", 0.25, 0.25, 0], ["Cu", "8f", 0.15, 0.2058, 0.7292], ["H", "8f", 0.0715, 0.143, 0.0796], ["B", "4e", 0, 0.2233, 0.25], ["P", "8f", 0.1437, 0.3214, 0.4123], ["O", "8f", 0.0533, 0.4052, 0.3416], ["O", "8f", 0.0541, 0.0417, 0.1619], ["O", "8f", 0.1464, 0.4306, 0.5609], ["O", "8f", 0.156, 0.0022, 0.4061], ["O", "8f", 0.2147, 0.4858, 0.3322]], "relaxed_in": "r²SCAN+U (U = 3 eV on Cu)", "starting_structure": "a measured one from the Crystallography Open Database"}, "ground_state": {"method": "r²SCAN+U", "program": "our DFT code", "energy_above_hull_meV_per_atom": 8, "magnetic_order": "ferromagnetic", "kind_of_order_is_decided_in_this_method": false}, "notes_on_the_results": {"notes": ["The remaining notes are on the crystal's structure and ground state.", "The crystal lies 8 meV per atom above another structure of this formula, a measured one (COD 7021321) in space group P2_12_12_1.", "The magnetic order is undecided, since the lowest states are too close to rank with confidence."]}, "run_times": {"this_property": ["Our DFT code, r²SCAN+U single point with Bader charges (36 atoms, 120 k-points, spin-polarised): 69 s on 16 vCPUs (AMD EPYC)."]}}